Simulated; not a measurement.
{"formula": "Sc2Ir3Ga9", "space_group": "Cmcm", "property": "electric field gradients and quadrupole couplings", "method": {"name": "r²SCAN", "program": "dft", "known_error": "These runs use's own PAW data, which differ from the ground state's."}, "notes": ["The gradients are for atoms at rest. Vzz is the tensor's principal value of largest size. A coupling is the size of eQVzz/h, for the isotope's tabulated quadrupole moment Q (Stone, IAEA, INDC(NDS)-0833, 2021). A site's number counts its element's sites in the structure's order.", "Spin–orbit coupling is left out, which can move the gradients at and beside Ir. In our tests it moved some heavy elements' by next to nothing, and Bi's in Bi₂Se₃ by over half."], "caution": "Some of these results are doubtful; see the notes after them.", "values": {"sites": {"Sc": {"Vzz_1e21_V_per_m2": 0.83, "asymmetry": 0.34, "isotope": "45Sc", "quadrupole_coupling_size_MHz": 4.43, "highest_NQR_line_MHz": 0.939}, "Ir1": {"Vzz_1e21_V_per_m2": -6.05, "asymmetry": 0.08, "Vzz_axis": "at 44° to its shortest bond (to Ga)", "isotope": "191Ir", "quadrupole_coupling_size_MHz": 119, "highest_NQR_line_MHz": 59.8}, "Ir2": {"Vzz_1e21_V_per_m2": 3.45, "asymmetry": 0.61, "Vzz_axis": "at 48° to its shortest bond (to Ga)", "isotope": "191Ir", "quadrupole_coupling_size_MHz": 68.2, "highest_NQR_line_MHz": 36.1}, "Ga1": {"Vzz_1e21_V_per_m2": -7.14, "asymmetry": 0.68, "isotope": "69Ga", "quadrupole_coupling_size_MHz": 29.5, "highest_NQR_line_MHz": 15.9}, "Ga2": {"Vzz_1e21_V_per_m2": 9.01, "asymmetry": 0.15, "isotope": "69Ga", "quadrupole_coupling_size_MHz": 37.2, "highest_NQR_line_MHz": 18.7}, "Ga3": {"Vzz_1e21_V_per_m2": -6.93, "asymmetry": 0.71, "isotope": "69Ga", "quadrupole_coupling_size_MHz": 28.7, "highest_NQR_line_MHz": 15.5}, "Ga4": {"Vzz_1e21_V_per_m2": 6.75, "asymmetry": 0.14, "isotope": "69Ga", "quadrupole_coupling_size_MHz": 27.9, "highest_NQR_line_MHz": 14.0}}}, "structure": {"cell": {"a": 12.836, "b": 7.41, "c": 9.334}, "sites": [["Sc", "8g", 0.1646, 0.1663, 0.25], ["Ir", "4a", 0, 0, 0], ["Ir", "8e", 0.3285, 0, 0], ["Ga", "4c", 0, 0.8735, 0.25], ["Ga", "8f", 0, 0.3306, 0.0738], ["Ga", "8g", 0.1052, 0.5572, 0.25], ["Ga", "16h", 0.1683, 0.1657, 0.5821]], "relaxed_in": "r²SCAN", "starting_structure": "a guess, made by putting other elements into another crystal's structure, and relaxing or resizing it with learned potentials"}, "ground_state": {"method": "r²SCAN", "program": "dft", "energy_above_hull_meV_per_atom": 0, "magnetic_order": "none"}, "notes_on_the_results": {"notes": ["At Ir2, a coarser mesh of k-points changes the gradient by 9%.", "By Löwdin's projections in the DFT code, Ir1's d orbitals hold 8.13 electrons, and dxy + dx²−y² − (dxz + dyz)/2 − dz² is +0.02, with z along the axis of Vzz; Ir2's d orbitals hold 8.13 electrons, and dxy + dx²−y² − (dxz + dyz)/2 − dz² is 0.00, with z along the axis of Vzz. These counts move charge from anions to cations, so they compare only between sites with like neighbours, and to about 0.03 electron. A positive imbalance makes Vzz more positive, but uneven p orbitals, which aren't counted, often outweigh it.", "The gradient at Ir1 and Ir2 is less sure than the known error says.", "At Sc, Ga1, Ga2, Ga3 and Ga4, a coarser mesh of k-points may change the gradient by up to a quarter, or by 0.04 × 10²¹ V/m² where it is small."]}, "run_times": {"this_property": ["r²SCAN single point with electric field gradients (28 atoms, 240 k-points): 1.9 min on 4 vCPUs (Intel Xeon).", "r²SCAN single point with electric field gradients on a coarser k-mesh as a check (28 atoms, 144 k-points): 44 s on 4 vCPUs (Intel Xeon).", "r²SCAN single point (28 atoms, 240 k-points): 73 s on 16 vCPUs (Intel Xeon).", "Together these used 30 vCPU-minutes."]}}